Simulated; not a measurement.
{"material": "amorphous Al₀.₆Si₀.₄O₁.₀₃N₀.₄₄ on GaN", "family": "amorphous insulators on GaN and silicon carbide", "design": {"channel": "GaN", "host": "Al", "guest": "Si", "share": 0.4, "nitrogen": 0.3}, "what": "one cell of amorphous Al₀.₆Si₀.₄O₁.₀₃N₀.₄₄", "formula": "Al30N22O52Si20", "method": "Quenched from the melt with the learned potential PET-MAD, which also gave the vibrations, and relaxed with its cell in r²SCAN (our DFT code). The gap with vibrations is from one snapshot, so its difference from the gap at rest is noisy. A gap is at Γ. It passes over one filled level for every 20 anions, and up to as many empty ones that are spread over fewer than ten atoms. The optical permittivity is from r²SCAN in VASP.", "check_against_measurements": {"summary": "Barriers for holes were compared with 18 photoemission values from three groups, mostly of simple oxides on GaN. A change of insulator within one group's values was 0.63 eV off, against 1.03 eV for predicting no change, but among the metal oxides alone it was hardly better than predicting no change. Barriers for electrons failed the same check (1.6 eV off, no better than no change), and oxynitrides, the interface's own dipole and the other properties are unchecked.", "properties": {"barrier for holes": {"bar": "missed, with an error in a change of 0.63 eV, where 0.5 was allowed and predicting no change gives 1.03", "least_change_taken_as_resolved": "0.65 eV"}}, "failed": {"barrier for electrons": "an error in a change of 1.63 eV, against a bar of 0.50 and 1.60 for predicting no change"}}, "known_limit": "Against 12 measured cases on GaN and SiC, ten of this method's conduction edges were within about 0.8 eV, as often high as low. MgO's was about 3 eV too low, and that of an oxide of Al and Ti 1.5 eV too high. So a change in the barrier for electrons between insulators was no better than predicting none.", "caveats": ["By our own rule, a cell is partly crystallised if its cations' strongest Bragg peak is over half a perfect crystal's. Glassy ones have 0.15 to 0.4 of it, and some lie between.", "The hybrid's gaps of these glasses can miss those of real films by about 2 eV either way. Silica's is 9.9 eV against a measured 8.9 (Afanas'ev and Stesmans, 2000), and MgO's barriers on GaN are 2.3 eV for holes and 0.1 for electrons, against a measured 1.2 and 2.8 (Supardan and colleagues, 2019)."], "quench_ps": 13.8, "partly_crystallised": false, "density_g_cm3": 2.589, "optical_permittivity_zz": 2.73, "gap_ev": {"r2scan": 4.082, "hse06": 5.029, "dielectric_dependent_pbe0": 6.83, "dielectric_dependent_pbe0_with_vibrations": 6.495}, "cations": {"Al": {"anions_around": 4.133, "median_bond_angstrom": 1.818}, "Si": {"anions_around": 4.0, "median_bond_angstrom": 1.688}}, "largest_force_left_ev_angstrom": 0.031, "structure_from_learned_potential": {"lattice_angstrom": [[11.746, 0.0, 0.0], [0.0, 11.746, 0.0], [0.0, 0.0, 11.746]], "sites_fractional": [["Al", 0.9767, 0.2599, 0.1348], ["Al", 0.5508, 0.6633, 0.2052], ["O", 0.345, 0.9471, 0.8311], ["Al", 0.774, 0.5957, 0.9876], ["N", 0.685, 0.585, 0.5361], ["N", 0.9067, 0.3168, 0.8589], ["N", 0.8383, 0.8177, 0.47], ["Si", 0.0101, 0.5945, 0.8957], ["Si", 0.646, 0.9062, 0.6629], ["N", 0.7797, 0.1653, 0.3843], ["Al", 0.1639, 0.4175, 0.1497], ["N", 0.4671, 0.9981, 0.221], ["Al", 0.6914, 0.2454, 0.0899], ["N", 0.071, 0.344, 0.0506], ["N", 0.4347, 0.2646, 0.2474], ["N", 0.5084, 0.5082, 0.146], ["Al", 0.5565, 0.6956, 0.524], ["Si", 0.0849, 0.8089, 0.7912], ["N", 0.5144, 0.0124, 0.9672], ["Si", 0.3126, 0.759, 0.1446], ["O", 0.5271, 0.3985, 0.6184], ["O", 0.0153, 0.6544, 0.0175], ["O", 0.6735, 0.1153, 0.1519], ["O", 0.0887, 0.5216, 0.2177], ["Si", 0.2827, 0.6205, 0.5237], ["Si", 0.0447, 0.3439, 0.9068], ["O", 0.9095, 0.0491, 0.2472], ["O", 0.1822, 0.8099, 0.8913], ["Al", 0.3889, 0.2857, 0.0946], ["O", 0.6887, 0.3388, 0.2181], ["O", 0.127, 0.8518, 0.6703], ["Al", 0.6766, 0.5263, 0.3906], ["Al", 0.6984, 0.8082, 0.0308], ["O", 0.1069, 0.217, 0.8839], ["O", 0.7017, 0.4681, 0.0068], ["Al", 0.938, 0.1544, 0.3648], ["O", 0.7032, 0.1943, 0.9279], ["N", 0.9796, 0.7621, 0.2669], ["Al", 0.0727, 0.0735, 0.5638], ["Al", 0.5518, 0.1664, 0.9212], ["O", 0.3026, 0.4139, 0.0746], ["O", 0.4146, 0.7247, 0.233], ["O", 0.2051, 0.3255, 0.2601], ["Al", 0.0863, 0.5665, 0.3528], ["O", 0.9026, 0.0896, 0.8756], ["Al", 0.3775, 0.5393, 0.0581], ["O", 0.6712, 0.6094, 0.2718], ["Si", 0.3084, 0.2794, 0.3344], ["O", 0.0846, 0.8056, 0.4358], ["O", 0.5616, 0.9743, 0.7486], ["N", 0.7863, 0.9013, 0.7097], ["N", 0.9635, 0.6059, 0.4455], ["Si", 0.4799, 0.9293, 0.851], ["Al", 0.5436, 0.3815, 0.2452], ["O", 0.3108, 0.1767, 0.0445], ["Al", 0.7554, 0.067, 0.2591], ["O", 0.2927, 0.6538, 0.059], ["O", 0.058, 0.1269, 0.1134], ["O", 0.4859, 0.5479, 0.9399], ["Al", 0.0785, 0.5483, 0.7005], ["Al", 0.5991, 0.2861, 0.6951], ["Al", 0.7906, 0.3126, 0.3277], ["O", 0.6688, 0.198, 0.6066], ["Al", 0.0588, 0.0694, 0.8326], ["N", 0.1233, 0.9732, 0.2731], ["Si", 0.9471, 0.7423, 0.408], ["Al", 0.8523, 0.4345, 0.7775], ["O", 0.2206, 0.5824, 0.4081], ["O", 0.0997, 0.1003, 0.6994], ["O", 0.4249, 0.5839, 0.5197], ["O", 0.7054, 0.9321, 0.3008], ["N", 0.583, 0.787, 0.3979], ["O", 0.9259, 0.4894, 0.6525], ["O", 0.2043, 0.7665, 0.2295], ["N", 0.5745, 0.8205, 0.1238], ["O", 0.8095, 0.7105, 0.0799], ["N", 0.3045, 0.1327, 0.3498], ["O", 0.5592, 0.6036, 0.7451], ["O", 0.9983, 0.9137, 0.8304], ["O", 0.7665, 0.9102, 0.9579], ["Si", 0.4448, 0.1162, 0.3017], ["Al", 0.6257, 0.5071, 0.6586], ["N", 0.5379, 0.3052, 0.0312], ["Si", 0.8404, 0.2068, 0.9198], ["Si", 0.021, 0.0045, 0.1728], ["Si", 0.4706, 0.9402, 0.087], ["O", 0.5399, 0.117, 0.4011], ["O", 0.9939, 0.8998, 0.0904], ["O", 0.7962, 0.4326, 0.416], ["Si", 0.1051, 0.8311, 0.2944], ["Si", 0.5682, 0.4497, 0.0235], ["O", 0.8686, 0.5547, 0.8809], ["O", 0.7103, 0.4079, 0.7337], ["O", 0.4896, 0.7873, 0.8675], ["O", 0.6631, 0.6848, 0.934], ["O", 0.3395, 0.3539, 0.4452], ["O", 0.5788, 0.7925, 0.6324], ["O", 0.9302, 0.2831, 0.2735], ["O", 0.5139, 0.2286, 0.7969], ["O", 0.1677, 0.0239, 0.9424], ["Al", 0.1901, 0.8483, 0.543], ["Al", 0.8521, 0.5319, 0.5246], ["O", 0.3008, 0.7562, 0.5314], ["N", 0.0751, 0.1521, 0.4278], ["Si", 0.5446, 0.6617, 0.8641], ["N", 0.0323, 0.6774, 0.7801], ["Al", 0.8503, 0.9425, 0.846], ["O", 0.849, 0.2336, 0.0608], ["Al", 0.172, 0.1642, 0.0109], ["Al", 0.5553, 0.88, 0.273], ["Si", 0.8367, 0.9267, 0.5758], ["Al", 0.4521, 0.432, 0.495], ["N", 0.0776, 0.4723, 0.8452], ["N", 0.3354, 0.8791, 0.0587], ["O", 0.9381, 0.0103, 0.5512], ["O", 0.2058, 0.5643, 0.6251], ["O", 0.5548, 0.4356, 0.384], ["Al", 0.9531, 0.7529, 0.112], ["N", 0.6941, 0.9661, 0.5297], ["Si", 0.2584, 0.9151, 0.9359], ["O", 0.1949, 0.9894, 0.497], ["Si", 0.1794, 0.0666, 0.377], ["Al", 0.6642, 0.122, 0.4852], ["Si", 0.7046, 0.8607, 0.4228]]}, "structure_after_r2scan": {"lattice_angstrom": [[11.543, 0.022, -0.071], [0.022, 11.597, 0.056], [-0.071, 0.056, 12.032]], "sites_fractional": [["Al", 0.9762, 0.2583, 0.1338], ["Al", 0.5592, 0.6621, 0.1947], ["O", 0.3441, 0.9526, 0.8363], ["Al", 0.7794, 0.5922, 0.9867], ["N", 0.6822, 0.5843, 0.5375], ["N", 0.9061, 0.318, 0.8603], ["N", 0.8375, 0.82, 0.4697], ["Si", 0.0125, 0.5963, 0.8911], ["Si", 0.6431, 0.9052, 0.663], ["N", 0.7784, 0.1666, 0.3837], ["Al", 0.1605, 0.4196, 0.148], ["N", 0.468, 0.9971, 0.2184], ["Al", 0.6907, 0.245, 0.0886], ["N", 0.0725, 0.34, 0.0483], ["N", 0.4342, 0.2663, 0.2452], ["N", 0.5109, 0.5102, 0.1416], ["Al", 0.5493, 0.6967, 0.5247], ["Si", 0.0928, 0.8095, 0.7899], ["N", 0.5189, 0.0143, 0.9663], ["Si", 0.3173, 0.7664, 0.1503], ["O", 0.5229, 0.3972, 0.6159], ["O", 0.0192, 0.6525, 0.0122], ["O", 0.6726, 0.1149, 0.152], ["O", 0.0795, 0.5228, 0.2121], ["Si", 0.277, 0.6195, 0.5165], ["Si", 0.0464, 0.3447, 0.9066], ["O", 0.906, 0.0481, 0.248], ["O", 0.1862, 0.8071, 0.8938], ["Al", 0.387, 0.2848, 0.0954], ["O", 0.6878, 0.3398, 0.2148], ["O", 0.1462, 0.8523, 0.6761], ["Al", 0.6744, 0.5309, 0.3931], ["Al", 0.7057, 0.8068, 0.0309], ["O", 0.11, 0.2176, 0.8841], ["O", 0.704, 0.4642, 0.0064], ["Al", 0.9375, 0.1554, 0.3614], ["O", 0.7013, 0.1943, 0.9278], ["N", 0.9907, 0.7456, 0.2741], ["Al", 0.0737, 0.0793, 0.5656], ["Al", 0.5482, 0.1707, 0.9196], ["O", 0.3008, 0.4158, 0.0761], ["O", 0.4278, 0.7357, 0.2342], ["O", 0.201, 0.3259, 0.2566], ["Al", 0.0762, 0.5742, 0.3427], ["O", 0.9034, 0.0895, 0.8743], ["Al", 0.3755, 0.5422, 0.057], ["O", 0.6739, 0.6107, 0.2734], ["Si", 0.3064, 0.2793, 0.3304], ["O", 0.0829, 0.8085, 0.4419], ["O", 0.561, 0.9739, 0.7495], ["N", 0.7861, 0.8977, 0.7082], ["N", 0.9603, 0.6023, 0.4477], ["Si", 0.4817, 0.9319, 0.8527], ["Al", 0.5434, 0.3856, 0.2458], ["O", 0.31, 0.1734, 0.0476], ["Al", 0.7492, 0.0665, 0.2626], ["O", 0.2909, 0.6571, 0.0734], ["O", 0.057, 0.1228, 0.1153], ["O", 0.4825, 0.549, 0.9408], ["Al", 0.0778, 0.5477, 0.6991], ["Al", 0.5965, 0.284, 0.6936], ["Al", 0.7893, 0.3153, 0.3251], ["O", 0.6657, 0.198, 0.604], ["Al", 0.0621, 0.0736, 0.8286], ["N", 0.1195, 0.9736, 0.2814], ["Si", 0.9464, 0.7406, 0.4129], ["Al", 0.8512, 0.435, 0.7768], ["O", 0.2135, 0.5836, 0.4023], ["O", 0.1002, 0.1097, 0.698], ["O", 0.4211, 0.5812, 0.5168], ["O", 0.6998, 0.931, 0.3051], ["N", 0.5777, 0.7871, 0.4034], ["O", 0.9257, 0.4882, 0.6545], ["O", 0.2158, 0.7744, 0.241], ["N", 0.582, 0.8214, 0.1219], ["O", 0.8138, 0.7028, 0.0832], ["N", 0.3038, 0.1314, 0.3459], ["O", 0.5611, 0.6007, 0.7503], ["O", 0.004, 0.9166, 0.8219], ["O", 0.7747, 0.9029, 0.9519], ["Si", 0.4452, 0.1149, 0.2981], ["Al", 0.622, 0.5069, 0.6582], ["N", 0.535, 0.3043, 0.0284], ["Si", 0.84, 0.2065, 0.92], ["Si", 0.0194, 0.0016, 0.1779], ["Si", 0.4776, 0.9436, 0.0858], ["O", 0.5396, 0.1171, 0.3978], ["O", 0.9958, 0.8915, 0.1024], ["O", 0.7936, 0.4315, 0.4169], ["Si", 0.1092, 0.8297, 0.3032], ["Si", 0.5679, 0.4487, 0.0224], ["O", 0.8687, 0.5563, 0.8768], ["O", 0.7078, 0.405, 0.7324], ["O", 0.4885, 0.7876, 0.8681], ["O", 0.6649, 0.6827, 0.9365], ["O", 0.3368, 0.3516, 0.4403], ["O", 0.5718, 0.7921, 0.6326], ["O", 0.9288, 0.2832, 0.2684], ["O", 0.5113, 0.2288, 0.7949], ["O", 0.1644, 0.0233, 0.9441], ["Al", 0.1929, 0.851, 0.5458], ["Al", 0.8505, 0.5279, 0.5268], ["O", 0.3018, 0.7563, 0.5227], ["N", 0.0736, 0.1562, 0.4303], ["Si", 0.5455, 0.6611, 0.8649], ["N", 0.0342, 0.6793, 0.7771], ["Al", 0.8535, 0.9408, 0.8408], ["O", 0.8488, 0.2332, 0.0577], ["Al", 0.1685, 0.1642, 0.013], ["Al", 0.546, 0.8686, 0.2735], ["Si", 0.836, 0.9251, 0.5773], ["Al", 0.4505, 0.4293, 0.4918], ["N", 0.0817, 0.4729, 0.844], ["N", 0.3384, 0.882, 0.0594], ["O", 0.9411, 0.0077, 0.5578], ["O", 0.2012, 0.5657, 0.6181], ["O", 0.5521, 0.4377, 0.3817], ["Al", 0.9613, 0.7406, 0.1179], ["N", 0.6913, 0.9667, 0.532], ["Si", 0.2592, 0.9159, 0.9388], ["O", 0.1978, 0.9937, 0.5003], ["Si", 0.1779, 0.0684, 0.3809], ["Al", 0.6631, 0.1241, 0.4843], ["Si", 0.6992, 0.8626, 0.4257]]}, "run_times": ["r²SCAN and HSE06 on the channel's crystal in our DFT code (4 atoms): 11 s on 16 vCPUs (Intel Xeon).", "melt, quench and vibrations of the glass with PET-MAD, 6 runs (124 atoms): 3,126 to 3,215 s each on 4 vCPUs (AMD EPYC).", "r²SCAN relaxation of the glass in our DFT code, 6 runs (124 atoms): 217 to 723 s each on 16 vCPUs (AMD EPYC).", "levels of the glass in our DFT code, once with HSE06 and twice with dielectric-dependent PBE0, 6 runs (124 atoms): 172 to 326 s each on 16 vCPUs (AMD EPYC, Intel Xeon).", "melt and quench of the insulator on the channel with PET-MAD, 10 runs (312 atoms): 786 to 1,884 s each on 16 vCPUs (AMD EPYC, Intel Xeon).", "r²SCAN relaxation of the stack in our DFT code, 10 runs (402 atoms): 315 to 1,106 s each on 16 vCPUs (AMD EPYC, Intel Xeon)."]}